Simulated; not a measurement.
{"formula": "Ba2Cu2Cm2Ti2O11", "space_group": "P4/mmm", "property": "orbital make-up of the electronic states", "method": {"name": "r²SCAN+U (U = 3 eV on Cu and 1.4 eV on Ti), with Löwdin's projections of the states", "program": "our DFT code", "known_error": "In our tests on eleven compounds of Cr to Ni, VASP's U, which acts on other orbitals than our DFT code's, gave the d states 1 to 9 points more of the valence edge, in one made the lowest empty state another band's, and moved the d states' centre up by up to 0.4 eV and the anion's p down by up to 0.6 in the five where those were compared, while another choice of orbitals often changes a share by 10 to 60% of itself."}, "notes": ["Our DFT code projects the states on free atoms' orbitals, made orthogonal by Löwdin's method, and our own script averages over energy, so counts and shares are approximate.", "A shell's centre is the mean energy of the middle 80% of its filled states, over all its element's atoms, and its marks are the means around their 10% and 90% points. Its count includes its share of the bonds, so a formally empty shell has one too.", "What a shell has below the lowest energy that is counted, as in the 2s bands of N, O and F, is left out, so its count can be short.", "Energies are from the valence-band top, and states are counted down to −12 eV, or −17 for Ba 5p. A shell may have gaps between its marks, so its centre is a mean and needn't be a level. Weight in a distant band can pull a mark far out, and the centre too.", "The U lowers the filled states of the shell that it acts on and raises the empty ones, so these figures depend on its size.", "In reality the 5f states of Cm are much changed by spin–orbit coupling and by correlation, which are left out, so their figures are only a rough guide.", "The shares of the highest filled and the lowest empty state are means over any states that are degenerate with them. Those within 0.3 eV can differ, since a flatter band nearby can outweigh that state.", "The rest of the states lies in shells that aren't named, such as most elements' outer s, or in no orbital, as between the atoms. Most metals' empty p shells aren't projected on, so their neighbours' counts and shares take in part of that weight.", "The empty d shell of Ba is projected on for the shares, and not for the counts.", "The d shells of Ba and Cm are wide enough to take in part of the neighbours' states, so their weight in the filled states can be too high.", "These states are calculated without spin–orbit coupling, which would split Ba 5p.", "The remaining notes are on the crystal's structure and ground state.", "Nearly all the compounds of Cm from which the hull is built are copies of like elements' compounds, so a missing competing phase is likelier than usual.", "In our tests on ten oxides and oxychlorides of divalent Cu, the gap in r²SCAN with a U missed measured ones by 0.4 eV on average, and was from 1.0 too narrow to 0.4 too wide.", "With spin–orbit coupling a gap in r²SCAN+U is usually too narrow, so it needn't be nearer the real one than the gap without.", "r²SCAN+U can choose the wrong magnetic order, or give one to a crystal that really has none."], "caution": "The crystal's structure or ground state is in some doubt; see the notes after the results.", "structure": {"cell": {"a": 3.909, "c": 15.79}, "sites": [["Ba", "2g", 0, 0, 0.2674], ["Cu", "2h", 0.5, 0.5, 0.3926], ["Cm", "1a", 0, 0, 0], ["Cm", "1b", 0, 0, 0.5], ["Ti", "2h", 0.5, 0.5, 0.1262], ["O", "1c", 0.5, 0.5, 0], ["O", "2h", 0.5, 0.5, 0.2433], ["O", "4i", 0, 0.5, 0.113], ["O", "4i", 0, 0.5, 0.4044]], "relaxed_in": "r²SCAN+U (U = 3 eV on Cu and 1.4 eV on Ti)", "starting_structure": "a guess, made by putting other elements into another crystal's structure, with its cell estimated from like compounds, by learned potentials and a fit to DFT's volumes"}, "values": {"filled_shells": {"Ba 5p": {"electrons_per_atom": 5.9, "centre_eV": -11.77, "lower_mark_eV": -12.1, "upper_mark_eV": -10.6}, "Cu 3d": {"electrons_per_atom": 9.2, "centre_eV": -4.27, "lower_mark_eV": -6.0, "upper_mark_eV": -2.0}, "Cm 6d": {"electrons_per_atom": 1.1, "centre_eV": -3.88, "lower_mark_eV": -5.8, "upper_mark_eV": -2.0}, "Cm 5f": {"electrons_per_atom": 7.1, "centre_eV": -1.85, "lower_mark_eV": -3.0, "upper_mark_eV": -0.8}, "Ti 3d": {"electrons_per_atom": 1.9, "centre_eV": -4.38, "lower_mark_eV": -5.5, "upper_mark_eV": -2.5}, "O 2p": {"electrons_per_atom": 5.0, "centre_eV": -3.26, "lower_mark_eV": -5.4, "upper_mark_eV": -1.5}}, "shares_within_0.3_eV_of_the_valence_band_top_percent": {"Cm 5f": 56, "O 2p": 38, "Cu 3d": 2, "Ba 5d": 2, "the rest": 2}, "shares_within_0.3_eV_of_the_conduction_band_bottom_percent": {"Cu 3d": 65, "O 2p": 19, "Cm 5f": 2, "Cm 6d": 1, "the rest": 13}, "shares_of_the_highest_filled_state_percent": {"Cm 5f": 52, "O 2p": 46, "Ba 5d": 1, "the rest": 1}, "shares_of_the_lowest_empty_state_percent": {"Cu 3d": 68, "O 2p": 14, "Cm 5f": 2, "Cm 6d": 1, "the rest": 15}}, "ground_state": {"method": "r²SCAN+U", "program": "our DFT code", "energy_above_hull_meV_per_atom": 11, "magnetic_order": "antiferromagnetic"}, "notes_on_the_results": {"notes": ["The highest energy at which Ba 5p holds most of the states is −11.39 eV, and the next band begins 4.15 eV above that.", "The remaining notes are on the crystal's structure and ground state.", "The electrons with a U may settle in several states, and this is the lowest that a search found in this cell.", "The ground state's band edges weren't searched for again with spin–orbit coupling, so its gap with that may be too wide."]}, "run_times": {"this_property": ["Our DFT code, r²SCAN+U single point with density of states, 2 runs (38 atoms, 108 k-points, 400-point k-mesh for the density of states, spin-polarised): 9.1 to 11 min each on 16 vCPUs (Intel Xeon).", "Of these, the runs added for the analysis of the shells (methods run: r²SCAN+U) used 2.8 vCPU-hours.", "Of these, the runs added for the analysis of the band edges (methods run: r²SCAN+U) used 2.4 vCPU-hours.", "A calculation may also rest on runs that weren't added for it."]}}